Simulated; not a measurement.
{"formula": "Co5CrO12", "space_group": "P-1", "property": "magnetic ground state among collinear orders", "method": {"name": "r²SCAN+U+rVV10 (U = 2.3 eV on Co and 1 eV on Cr)", "program": "dft", "known_error": "On oxides and halides with a U in our tests, it told rightly whether a magnet has a net moment or is an antiferromagnet in 158 of 184, missed measured ordered moments by 0.3 μB on average, and gave an order to 10 of 11 that really have none. Its competing phases and elements may have used any of our builds. Put on one zero, their energies agreed within 0.13 meV per atom in nine of ten, but about one magnetic run in fifty ended in another state."}, "notes": ["The moments are spins alone, and a site's is that within a sphere whose radius is about 0.4 of its atom's shortest bond.", "A label such as Co1 counts that element's sites, in the structure's order.", "In our tests on oxides, the gap in r²SCAN with a U missed measured ones by 0.5 eV on average, and was about as often too wide as too narrow.", "With a U, an order of the d orbitals can distort a crystal far more than it really does."], "caution": "Some of these results are doubtful; see the notes after them.", "values": {"magnetic_order": "antiferromagnetic", "kind_of_order_is_decided_in_this_method": false, "net_moment_μB_per_formula_unit": 0.0, "site_moments_μB": {"Co1": [1.05, -1.05], "Co3": [1.04, -1.04], "Co2": [1.09, -1.09], "Cr": [1.64, -1.64], "O3": [0.05, -0.05], "O6": [0.05, -0.05], "O2": [0.05, -0.05]}, "list_of_orders": [{"order": "spins opposed in half of the Co–Co pairs at 2.82 Å and 1/3 at 4.65 Å", "energy_meV_per_magnetic_atom": -6.6}, {"order": "spins opposed in half of the Co–Co pairs at 2.82 Å and half at 4.65 Å", "energy_meV_per_magnetic_atom": -6.3}, {"order": "spins opposed in half of the Co–Co pairs at 2.82 Å and 2/3 at 4.65 Å", "energy_meV_per_magnetic_atom": -6.0}, {"order": "the ground state's order (spins opposed in 2/3 of the Co–Co pairs at 2.82 Å and 1/3 at 4.65 Å)", "energy_meV_per_magnetic_atom": -6.0}, {"order": "parallel spins", "energy_meV_per_magnetic_atom": 0}, {"order": "Co opposed to Cr", "energy_meV_per_magnetic_atom": 21}]}, "structure": {"cell": {"a": 4.851, "b": 4.851, "c": 8.863, "alpha": 84.59, "beta": 79.83, "gamma": 61.06}, "sites": [["Co", "1a", 0, 0, 0], ["Co", "2i", 0.1665, 0.6665, 0.5], ["Co", "2i", 0.3333, 0.3334, 0.0001], ["Cr", "1f", 0.5, 0, 0.5], ["O", "2i", 0.0341, 0.668, 0.894], ["O", "2i", 0.1241, 0.3394, 0.6095], ["O", "2i", 0.1961, 0.0064, 0.3917], ["O", "2i", 0.2995, 0.6654, 0.106], ["O", "2i", 0.3674, 0.0015, 0.8936], ["O", "2i", 0.4703, 0.66, 0.6083]], "relaxed_in": "r²SCAN+U+rVV10 (U = 2.3 eV on Co and 1 eV on Cr)", "starting_structure": "a calculated one from the Alexandria database"}, "ground_state": {"method": "r²SCAN+U+rVV10", "program": "dft", "energy_above_hull_meV_per_atom": 224}, "notes_on_the_results": {"notes": ["By their coarse meshes of k-points, the list's energies can be several meV off.", "The crystal's relaxation began in space group C2/m with 18 atoms in the primitive cell, and didn't keep that symmetry.", "The magnetic order is undecided, since the lowest states are too close to rank with confidence. One of them has a net moment of 5.0 μB per formula unit, and the values are for another. Spins are opposed in all of the Co2–Cr pairs at 2.79 Å and in all of the Co1–Co3 pairs at 2.83 Å.", "This is the lowest state found from 57 collinear starts. The list's distances and energies, per Co or Cr atom, are from rougher runs with fewer k-points, on the structure relaxed from parallel spins. With the two compared states relaxed and with the full k-points, this state lies 14.0 meV per Co or Cr atom below parallel spins. The order that is lowest in the list has no final run to set against this one, so the pattern of the opposed spins is in doubt. In rougher runs, whose k-points may differ, another magnetic order lies only 0.3 meV per Co or Cr atom below the one that is given, and has a gap in r²SCAN+U+rVV10 that is about 0.3 eV narrower. The list leaves out further states, from −6.0 up.", "The electrons with a U may settle in several states, and this is the lowest that a search found in this cell. The orbitals with a U have less symmetry than the starting structure, and the atoms were free to follow. A run that starts from free atoms' orbitals, with high parallel spins, ends instead in a metal with moments of 2.6 μB. That lies 187 meV per atom above the lowest state that a search of the orbitals finds, with both on a starting guess that a learned potential had relaxed and DFT hadn't."]}}